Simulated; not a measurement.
{"formula": "Tl2TiGe3O9", "space_group": "P6_3/m", "property": "dielectric response", "method": {"name": "r²SCAN perturbation theory, at 0 K", "program": "dft", "known_error": "In our tests against measurements, in r²SCAN, electronic permittivities under 5, in transition metals' compounds, were typically 10% off (4 crystals), and static ones from 20 to 40 were 16% off (20, mostly measured at room temperature)."}, "notes": ["The indices and the reflectance, at normal incidence, hold well below the gap and above the vibrations, and the polarisability is by Clausius and Mossotti's relation. A single permittivity is a mean over directions, and the single index and the reflectance follow from the mean electronic permittivity. The principal indices are listed lowest first, and the birefringence is their spread.", "Tensors have x along a and y in the plane of a and b, and a Born tensor is that of the atom at its site's listed position, with a row for each direction of the field. An element's sites are numbered in the structure's order.", "The listed frequencies are harmonic, at Γ and transverse, with each degenerate set given once. Stability away from Γ wasn't calculated.", "The values leave out spin–orbit coupling.", "The remaining notes are on the crystal's structure and ground state.", "In a wide-gap oxide of Ti, V, Nb, Ta, Mo or W, the gap in r²SCAN is typically 0 to 15% below the measured edge of absorption, by our tests."], "values": {"static_permittivity": 28.4, "electronic_permittivity": 4.24, "ionic_permittivity": 24.1, "refractive_index": 2.06, "principal_refractive_indices": [2.051, 2.051, 2.079], "birefringence": 0.028, "reflectance_below_the_gap": 0.12, "electronic_polarisability_Å3_per_formula_unit": 27.2, "static_permittivity_tensor": [[34.9, 0, 0], [0, 34.9, 0], [0, 0, 15.3]], "electronic_permittivity_tensor": [[4.21, 0, 0], [0, 4.21, 0], [0, 0, 4.32]], "born_charges_e": [{"site": "Tl", "mean": 1.86, "tensor": [[2.19, -0.01, 0], [0.01, 2.19, 0], [0, 0, 1.2]]}, {"site": "Ti", "mean": 6.12, "tensor": [[6.0, -0.58, 0], [0.58, 6.0, 0], [0, 0, 6.35]]}, {"site": "Ge", "mean": 3.76, "tensor": [[3.57, 0.69, 0], [0.26, 3.52, 0], [0, 0, 4.19]]}, {"site": "O1", "mean": -2.14, "tensor": [[-1.73, -0.49, 0], [-0.33, -3.1, 0], [0, 0, -1.6]]}, {"site": "O2", "mean": -2.45, "tensor": [[-2.08, 0.66, -0.87], [0.6, -2.52, 0.77], [-0.87, 0.8, -2.75]]}], "infrared_active_frequencies_cm-1": [41, 63, 154, 172, 228, 244, 305, 341, 382, 427, 506, 738, 753, 885], "permittivity_that_each_adds": [15.3, 0.57, 0.4, 0.04, 2.86, 2.11, 0.27, 0.12, 0.99, 0.01, 0.44, 0.46, 0.47, 0.02], "other_optical_frequencies_cm-1": [24, 32, 41, 46, 50, 52, 79, 104, 107, 110, 142, 143, 147, 171, 174, 198, 219, 221, 236, 258, 264, 290, 299, 304, 356, 361, 370, 396, 410, 438, 445, 468, 485, 492, 504, 758, 775, 779, 796, 798, 838, 880, 910, 940], "highest_polar_longitudinal_frequency_cm-1": 892}, "structure": {"cell": {"a": 6.991, "c": 10.364}, "sites": [["Tl", "4f", "1/3", "2/3", 0.0553], ["Ti", "2b", 0, 0, 0], ["Ge", "6h", 0.3669, 0.1221, 0.25], ["O", "6h", 0.476, 0.4108, 0.25], ["O", "12i", 0.0027, 0.7716, 0.6078]], "relaxed_in": "r²SCAN", "starting_structure": "a measured one from the Crystallography Open Database"}, "ground_state": {"method": "r²SCAN", "program": "dft", "energy_above_hull_meV_per_atom": 2, "magnetic_order": "none"}, "notes_on_the_results": {"notes": ["Of the 24.1 that the ions add to the mean permittivity, 15.3 comes from the vibration at 41 cm⁻¹ (kinetic energy 50% Tl, 26% Ge and 21% O), 2.86 from that at 228 cm⁻¹ (54% O and 38% Ge) and 2.11 from that at 244 cm⁻¹ (74% O and 21% Ti). The polar vibrations' mean frequency, weighted by what each adds and taken over inverse squares, is 51 cm⁻¹.", "The lowest optical vibration's kinetic energy is 99% Tl, and the highest one's 86% O and 14% Ge.", "The structure's symmetry forbids piezoelectricity."]}, "run_times": {"this_property": ["r²SCAN DFPT Γ-point phonons, permittivity and Born charges with their ground state (30 atoms, 48 k-points, further k-points of its own for the field's response): 3.6 min on 16 vCPUs (Intel Xeon)."]}}